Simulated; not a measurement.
{"formula": "Mg2NiIrAs2", "space_group": "Ibam", "property": "magnetic ground state among collinear orders", "method": {"name": "r²SCAN", "program": "dft", "known_error": "On metals of V to Ni other than oxides and halides in our tests, it told rightly whether a magnet has a net moment or is an antiferromagnet in 82 of 96, made strong magnets' net moments 14% too large on average, and gave moments to 13 of 22 that have no magnetic order. Its competing phases and elements may have used any of our builds. Put on one zero, their energies agreed within 0.13 meV per atom in nine of ten, but about one magnetic run in fifty ended in another state."}, "notes": ["The moments are spins alone, and a site's is that within a sphere whose radius is about 0.4 of its atom's shortest bond.", "The values with spin–orbit coupling rest on a further run, with no atom moved and the spins started along c. All the others leave it out.", "Plain r²SCAN's moments in the antiferromagnetic metals that we tested were about right where the measured ones are large, but 1 to 2 μB too high where those are about 2 μB or less. Plain r²SCAN also gives moments, small or large, to many metals that have no magnetic order."], "caution": "Some of these results are doubtful; see the notes after them.", "structure": {"cell": {"a": 5.627, "b": 12.131, "c": 5.724}, "sites": [["Mg", "8j", 0.2414, 0.3434, 0], ["Ni", "4a", 0, 0, 0.25], ["Ir", "4b", 0.5, 0, 0.25], ["As", "8j", 0.2277, 0.1226, 0]], "relaxed_in": "r²SCAN", "starting_structure": "a calculated one from the Alexandria database"}, "values": {"magnetic_order": "antiferromagnetic", "kind_of_order_is_decided_in_this_method": true, "net_moment_μB_per_formula_unit": 0.0, "site_moments_μB": {"Ni": [0.31, -0.31], "Ir": [0.11, -0.11]}, "with_spin_orbit": {"sizes_of_spin_moments_μB": {"Ni": 0.29}}, "without_it_on_the_same_k_points": {"sizes_of_spin_moments_μB": {"Ni": 0.33}}, "list_of_orders": [{"order": "the ground state's order (spins opposed in none of the Ni–Ni pairs at 2.86 Å and all at 6.68 Å)", "energy_meV_per_magnetic_atom": -11.1}, {"order": "parallel spins", "energy_meV_per_magnetic_atom": 0}, {"order": "spins opposed in all of the Ni–Ni pairs at 2.86 Å and all at 6.68 Å", "energy_meV_per_magnetic_atom": 0.1}, {"order": "spins opposed in half of the Ni–Ni pairs at 2.86 Å and half at 6.68 Å", "energy_meV_per_magnetic_atom": 0.7}]}, "ground_state": {"method": "r²SCAN", "program": "dft", "energy_above_hull_meV_per_atom": 91}, "notes_on_the_results": {"notes": ["By their coarse meshes of k-points, the list's energies can be several meV off.", "Spins are parallel out to 6.31 Å, and opposed in all of the Ni–Ni pairs at 6.69 Å and in all at 7.27 Å. The spins form alternating (010) layers, 6.1 Å apart. DFT often gives a metal weak moments that the real one lacks, so this one's may not be real.", "This is the lowest state found from nine collinear starts. The list's distances and energies, per Ni, are from rougher runs with fewer k-points, on the structure relaxed from parallel spins. With the two compared states relaxed and with the full k-points, this state lies 10.8 meV per Ni below parallel spins. The list leaves out the state without moments, which lies at +3.0."]}}